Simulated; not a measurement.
{"subject": "Diffusion of W along the coincidence interface of Cu(111) with bcc Ta(110)", "series": ["Solutes and the host's own atoms diffusing along the coincidence interface of Cu(111) with bcc Ta(110), in which the moving element changes", "Diffusion of W along interfaces of Cu (fcc), in which the liner or cap changes"], "method": "Plane-wave PAW r²SCAN, at a cutoff of 450 eV, with no spin–orbit coupling, zero-point energy, tunnelling or entropy. The periodic cell has 138 sites and one defect, 8.8 Å from its images. Its size is fixed, as are the atoms at its second interface, 14.7 Å away through the Cu and 9.3 Å on the other side. The perfect crystal's cell has 108 sites, and meshes that are about as dense. A learned potential proposed the defect's forms and the hops between them, some of several atoms at once, from 4.5 Å into the Cu, where heights are negative, to 1.0 Å beyond the interface. The guest wasn't tried on the sites of the Ta or inside that, where it may lie lower. An optimiser of ours then relaxed on r²SCAN's forces the forms that might be lowest, and the forms and saddles of the lowest routes, aiming at 0.03 eV/Å, on 5 k-points and with a Gaussian smearing of 0.25 eV. It passed by those of the host's hops that the potential, corrected by the case's DFT results, put about 0.3 eV or more under their route's top. For some lesser hop it found only a path that stays under the route's top, and no saddle. Hops in which atoms pass from site to site in a ring round the cell were left out. Each relaxed hop was traced from end to end, in steps that move no atom by more than about 1 Å, so a short one may have no points but its ends and its top. No frequencies were calculated. Each energy is a single point on 31 k-points, with a search for lower electronic states, extrapolated from a smearing of 0.15 eV. There the program solves a few k-points and interpolates to the rest, and the search's trials take a coarser mesh. The other methods are such single points on r²SCAN's deciding structures, on 31 k-points, scaled to their own volume of Cu: PBEsol (360 eV, lengths × 0.9964) and RPBE (360 eV, lengths × 1.0269). Lengths, charges and moments are r²SCAN's. A route is a chain of hops that carries W on without end, at least partly along the named direction, and its migration barrier is its highest point over that defect's lowest form. A guest and its vacancy or extra atom travel together, within about half the cell's width, so routes on which they part are left out. Each activation energy counts from the lowest state in its own cell, so where the interface binds the mover it can have a higher one than the crystal and still carry more. An activation energy adds the cost of forming that defect from the lowest state of W in the same cell, with the host's atoms taken from or given to the perfect crystal.", "known_errors": "In random cases without a gap, a second search, twice as hard and on another potential, changed the easiest direction's value by 0.03 eV on average (2% of the mean value), and by over 0.1 eV in 4 of 32, and the other direction's by 0.02 eV on average (1% of the mean value), and by over 0.1 eV in 3 of 32. In tests, mostly of metals' grain boundaries, a new search in a cell of about twice the area changed the easiest direction's value by 0.15 eV on average (8% of the mean value), and by over 0.1 eV in 7 of 12, and the other direction's by 0.13 eV on average (6% of the mean value), and by over 0.1 eV in 3 of 11. One ordered boundary or interface at 0 K isn't a real one, which is more disordered and has many routes.", "lab_check": "This sort missed its lab check, of activation energies along wires' interfaces. Differences between liners or caps were off by 0.39 eV, or 128% of their measured size. Real liners and caps are often amorphous, and ours are crystals.", "clean_interface": {"method": "r²SCAN", "surface_cells_of_wire_and_partner": [14, 10], "angle_between_their_shortest_lattice_vectors_deg": 10.2, "wire_strain_percent": 0, "partner_principal_strains_percent": [3.1, -2.7], "wire_thickness_A": 14.7, "partner_thickness_A": 9.2, "wire_atoms_in_a_full_layer": 14, "wire_atoms_added_at_the_interface": 0, "wires_outer_layers": [{"atoms": 14, "spacing_from_the_partners_first_layer_A": 2.31}], "pairs_across_the_interface": {"Cu-Ta": {"shortest_A": 2.53, "within_3.62_A": {"pairs_per_nm2": 58.1, "mean_A": 2.99}}}, "work_of_separation_J_m2": 3.49, "work_of_parting_one_layer_within_the_wire_J_m2": 3.08, "found_by": "learned potentials' searches over translations and the number of the wire's atoms, with the lowest forms relaxed in r²SCAN. The orientation and termination were chosen, and the interface was kept sharp."}, "doubts": ["Some of these results are doubtful; see the notes after them."], "in_the_perfect_crystal": [{"defect": "W on a site", "searched": {"PET-MAD": {"starts": 5, "forms": 1}, "r²SCAN": {"forms": 1}}, "forms": [{"form": "A", "W": {"neighbours_A": {"Cu": [2.57, 2.57, 2.57, 2.57, 2.57, 2.57, 2.57, 2.57, 2.57, 2.57, 2.57, 2.57]}, "next_atom_beyond_those_A": 3.58, "Voronoi_volume_A3": 12.0, "from_the_nearest_Cu_site_A": 0.0, "Bader_charge_e": 0.57, "moment_muB": 0.0}, "over_the_lowest_form_eV": {"r²SCAN": 0.0}}], "lowest_form_over_the_lowest_state_of_W_here_eV": {"r²SCAN": 0.0, "PBEsol": 0.0, "RPBE": 0.0}}, {"defect": "W in place of Cu, with one Cu vacancy", "searched": {"PET-MAD": {"starts": 20, "forms": 5, "paths": 8}, "r²SCAN": {"forms": 5, "paths": 1}}, "forms": [{"form": "A", "W": {"neighbours_A": {"Cu": [2.56, 2.56, 2.57, 2.57, 2.57, 2.57, 2.57, 2.57, 2.57, 2.57, 2.58, 2.58]}, "next_atom_beyond_those_A": 3.56, "Voronoi_volume_A3": 12.0, "from_the_nearest_Cu_site_A": 0.02, "Bader_charge_e": 0.58, "moment_muB": 0.0}, "emptiest_Cu_site_before_it_was_emptied": {"neighbours_A": {"Cu": [2.53, 2.53, 2.53, 2.53, 2.53, 2.53, 2.53, 2.53, 2.53, 2.53, 2.53, 2.53]}, "next_atom_beyond_those_A": 3.58, "Voronoi_volume_A3": 11.4}, "nearest_atom_to_that_site_now_A": 2.47, "W_to_that_A": 4.36, "over_the_lowest_form_eV": {"r²SCAN": 0.0}}, {"form": "B", "W": {"neighbours_A": {"Cu": [2.56, 2.56, 2.56, 2.56, 2.56, 2.56, 2.56, 2.57, 2.57, 2.57, 2.57, 2.57]}, "next_atom_beyond_those_A": 3.57, "Voronoi_volume_A3": 11.9, "from_the_nearest_Cu_site_A": 0.0, "Bader_charge_e": 0.56, "moment_muB": 0.0}, "emptiest_Cu_site_before_it_was_emptied": {"neighbours_A": {"Cu": [2.53, 2.53, 2.53, 2.53, 2.53, 2.53, 2.53, 2.53, 2.53, 2.53, 2.53, 2.53]}, "next_atom_beyond_those_A": 3.58, "Voronoi_volume_A3": 11.4}, "nearest_atom_to_that_site_now_A": 2.49, "W_to_that_A": 3.57, "over_the_lowest_form_eV": {"r²SCAN": 0.04}}, {"form": "C", "W": {"neighbours_A": {"Cu": [2.56, 2.56, 2.56, 2.56, 2.57, 2.57, 2.57, 2.57, 2.57, 2.57, 2.58, 2.6]}, "next_atom_beyond_those_A": 3.57, "Voronoi_volume_A3": 12.0, "from_the_nearest_Cu_site_A": 0.02, "Bader_charge_e": 0.58, "moment_muB": 0.0}, "emptiest_Cu_site_before_it_was_emptied": {"neighbours_A": {"Cu": [2.53, 2.53, 2.53, 2.53, 2.53, 2.53, 2.53, 2.53, 2.53, 2.53, 2.53, 2.53]}, "next_atom_beyond_those_A": 3.58, "Voronoi_volume_A3": 11.4}, "nearest_atom_to_that_site_now_A": 2.44, "W_to_that_A": 5.04, "over_the_lowest_form_eV": {"r²SCAN": 0.07}}, {"form": "D", "W": {"neighbours_A": {"Cu": [2.53, 2.53, 2.53, 2.53, 2.56, 2.56, 2.6, 2.6, 2.6, 2.6, 2.61]}, "next_atom_beyond_those_A": 3.46, "Voronoi_volume_A3": 13.0, "from_the_nearest_Cu_site_A": 0.1, "Bader_charge_e": 0.59, "moment_muB": 0.0}, "emptiest_Cu_site_before_it_was_emptied": {"neighbours_A": {"Cu": [2.53, 2.53, 2.53, 2.53, 2.53, 2.53, 2.53, 2.53, 2.53, 2.53, 2.53, 2.53]}, "next_atom_beyond_those_A": 3.58, "Voronoi_volume_A3": 11.4}, "nearest_atom_to_that_site_now_A": 2.43, "W_to_that_A": 2.43, "over_the_lowest_form_eV": {"r²SCAN": 0.11}}], "lowest_form_over_the_lowest_state_of_W_here_eV": {"r²SCAN": 1.12, "PBEsol": 1.21, "RPBE": 0.97}, "main_hops": [{"hop": 1, "between_forms": ["D", "D"], "atoms_that_move_A": [["W", 2.33]], "W_at_the_top": {"neighbours_A": {"Cu": [2.42, 2.43, 2.43, 2.43, 2.72, 2.72, 2.73, 2.73]}, "next_atom_beyond_those_A": 3.27, "Voronoi_volume_A3": 14.8, "Bader_charge_e": 0.61, "moment_muB": 0.36}, "top_over_its_two_ends_eV": {"r²SCAN": [1.05, 1.05]}, "top_over_the_lowest_form_eV": {"r²SCAN": 1.15}}], "lowest_route_in_any_direction": {"hops_in_a_repeat": 5, "repeat_A": 2.53, "highest_hop": 1, "migration_barrier_eV": {"r²SCAN": 1.15, "PBEsol": 1.14, "RPBE": 1.14}}}, {"defect": "W as an interstitial, or on a site beside an interstitial Cu atom", "not_calculated": "The learned potential put this defect's forms, and any routes that it found, over 1 eV above another's."}], "at_the_interface": [{"defect": "W on a site", "searched": {"PET-MAD": {"starts": 44, "forms": 28}, "r²SCAN": {"forms": 5}}, "forms": [{"form": "A", "W": {"height_A": -0.94, "neighbours_A": {"Cu": [2.55, 2.58, 2.6, 2.62, 2.63, 2.71, 2.71, 2.75, 2.81], "Ta": [2.57, 2.9, 3.05, 3.13]}, "next_atom_beyond_those_A": 3.54, "Voronoi_volume_A3": 13.8, "from_the_nearest_Cu_site_A": 0.09, "Bader_charge_e": 0.05, "moment_muB": -0.0}, "over_the_lowest_form_eV": {"r²SCAN": 0.0}}, {"form": "B", "W": {"height_A": -0.91, "neighbours_A": {"Cu": [2.57, 2.57, 2.58, 2.65, 2.66, 2.67, 2.74, 2.75, 2.77], "Ta": [2.59, 2.85, 2.98, 3.18]}, "next_atom_beyond_those_A": 3.58, "Voronoi_volume_A3": 13.7, "from_the_nearest_Cu_site_A": 0.12, "Bader_charge_e": 0.03, "moment_muB": 0.0}, "over_the_lowest_form_eV": {"r²SCAN": 0.02}}, {"form": "C", "W": {"height_A": -0.94, "neighbours_A": {"Cu": [2.54, 2.57, 2.58, 2.59, 2.64, 2.69, 2.77, 2.77, 2.79], "Ta": [2.6, 2.88, 2.94]}, "next_atom_beyond_those_A": 3.31, "Voronoi_volume_A3": 13.7, "from_the_nearest_Cu_site_A": 0.19, "Bader_charge_e": 0.04, "moment_muB": -0.0}, "over_the_lowest_form_eV": {"r²SCAN": 0.07}}], "lowest_form_over_the_lowest_state_of_W_here_eV": {"r²SCAN": 0.0, "PBEsol": 0.0, "RPBE": 0.0}}, {"defect": "W in place of Cu, with one Cu vacancy", "searched": {"PET-MAD": {"starts": 292, "forms": 259, "paths": 433}, "r²SCAN": {"forms": 42, "paths": 23, "further_tops_looked_at": 15}}, "forms": [{"form": "A", "W": {"height_A": -0.95, "neighbours_A": {"Cu": [2.54, 2.58, 2.59, 2.62, 2.65, 2.65, 2.74, 2.75, 2.83], "Ta": [2.61, 2.78, 3.0]}, "next_atom_beyond_those_A": 3.41, "Voronoi_volume_A3": 13.7, "from_the_nearest_Cu_site_A": 0.13, "Bader_charge_e": 0.06, "moment_muB": -0.0}, "emptiest_Cu_site_before_it_was_emptied": {"height_A": -1.41, "neighbours_A": {"Cu": [2.41, 2.42, 2.43, 2.45, 2.46, 2.49, 2.5, 2.53, 2.62], "Ta": [2.53]}, "next_atom_beyond_those_A": 3.44, "Voronoi_volume_A3": 11.8}, "nearest_atom_to_that_site_now_A": 2.16, "W_to_that_A": 4.39, "over_the_lowest_form_eV": {"r²SCAN": 0.0}}, {"form": "B", "W": {"height_A": -0.94, "neighbours_A": {"Cu": [2.56, 2.59, 2.6, 2.63, 2.63, 2.71, 2.73, 2.77, 2.78], "Ta": [2.57, 2.92, 2.98, 3.18]}, "next_atom_beyond_those_A": 3.54, "Voronoi_volume_A3": 13.8, "from_the_nearest_Cu_site_A": 0.1, "Bader_charge_e": 0.04, "moment_muB": -0.0}, "emptiest_Cu_site_before_it_was_emptied": {"height_A": -1.41, "neighbours_A": {"Cu": [2.41, 2.42, 2.43, 2.45, 2.46, 2.49, 2.5, 2.53, 2.62], "Ta": [2.53]}, "next_atom_beyond_those_A": 3.44, "Voronoi_volume_A3": 11.8}, "nearest_atom_to_that_site_now_A": 2.26, "W_to_that_A": 4.4, "over_the_lowest_form_eV": {"r²SCAN": 0.02}}, {"form": "C", "W": {"height_A": -0.94, "neighbours_A": {"Cu": [2.55, 2.57, 2.58, 2.6, 2.64, 2.69, 2.71, 2.75, 2.76], "Ta": [2.65, 2.73, 2.97]}, "next_atom_beyond_those_A": 3.49, "Voronoi_volume_A3": 13.6, "from_the_nearest_Cu_site_A": 0.1, "Bader_charge_e": 0.05, "moment_muB": 0.0}, "emptiest_Cu_site_before_it_was_emptied": {"height_A": -1.41, "neighbours_A": {"Cu": [2.42, 2.44, 2.44, 2.45, 2.47, 2.48, 2.49, 2.5, 2.63], "Ta": [2.54]}, "next_atom_beyond_those_A": 3.35, "Voronoi_volume_A3": 11.9}, "nearest_atom_to_that_site_now_A": 2.18, "W_to_that_A": 4.57, "over_the_lowest_form_eV": {"r²SCAN": 0.02}}, {"form": "D", "W": {"height_A": -0.92, "neighbours_A": {"Ta": [2.51, 2.92, 3.14], "Cu": [2.52, 2.59, 2.59, 2.66, 2.67, 2.68, 2.69, 2.7]}, "next_atom_beyond_those_A": 3.35, "Voronoi_volume_A3": 14.5, "from_the_nearest_Cu_site_A": 0.33, "Bader_charge_e": 0.1, "moment_muB": -0.0}, "emptiest_Cu_site_before_it_was_emptied": {"height_A": -1.1, "neighbours_A": {"Cu": [2.42, 2.48, 2.5, 2.51, 2.55, 2.63, 2.64, 2.66, 2.67], "Ta": [2.61, 2.97, 3.16]}, "next_atom_beyond_those_A": 3.52, "Voronoi_volume_A3": 13.0}, "nearest_atom_to_that_site_now_A": 2.1, "W_to_that_A": 2.24, "over_the_lowest_form_eV": {"r²SCAN": 0.7}}, {"form": "E", "W": {"height_A": -0.94, "neighbours_A": {"Cu": [2.49, 2.62, 2.62, 2.71, 2.73, 2.75, 2.87, 2.89], "Ta": [2.55, 2.89, 2.95]}, "next_atom_beyond_those_A": 3.19, "Voronoi_volume_A3": 15.5, "from_the_nearest_Cu_site_A": 0.25, "Bader_charge_e": 0.03, "moment_muB": 0.0}, "emptiest_Cu_site_before_it_was_emptied": {"height_A": -1.02, "neighbours_A": {"Cu": [2.45, 2.5, 2.54, 2.55, 2.6, 2.62, 2.64, 2.69, 2.81], "Ta": [2.61, 3.0, 3.08]}, "next_atom_beyond_those_A": 3.22, "Voronoi_volume_A3": 13.2}, "nearest_atom_to_that_site_now_A": 2.04, "W_to_that_A": 2.54, "over_the_lowest_form_eV": {"r²SCAN": 1.07}}], "main_hops": [{"hop": 1, "between_forms": ["one that isn't listed", "one that isn't listed"], "atoms_that_move_A": [["Cu", 2.48]], "Cu_at_the_top": {"height_A": -3.1, "neighbours_A": {"Cu": [2.33, 2.35, 2.39, 2.43, 2.57, 2.73, 2.78, 2.79]}, "next_atom_beyond_those_A": 3.01, "Voronoi_volume_A3": 14.5, "Bader_charge_e": 0.06, "moment_muB": 0.0}, "top_over_the_lowest_form_eV": {"r²SCAN": 1.43}}, {"hop": 2, "between_forms": ["E", "D"], "atoms_that_move_A": [["W", 2.23]], "W_at_the_top": {"height_A": -0.98, "neighbours_A": {"Cu": [2.47, 2.56, 2.59, 2.72, 2.76, 2.91, 2.98], "Ta": [2.65, 2.74, 2.82]}, "next_atom_beyond_those_A": 3.31, "Voronoi_volume_A3": 15.6, "Bader_charge_e": -0.01, "moment_muB": 0.0}, "top_over_its_two_ends_eV": {"r²SCAN": [0.43, 0.8]}, "top_over_the_lowest_form_eV": {"r²SCAN": 1.51}}, {"hop": 3, "between_forms": ["one that isn't listed", "one that isn't listed"], "atoms_that_move_A": [["W", 2.6], ["Cu", 2.52]], "W_at_the_top": {"height_A": -1.02, "neighbours_A": {"Cu": [2.46, 2.46, 2.56, 2.8, 2.83, 2.87, 2.92], "Ta": [2.6, 2.68, 3.0]}, "next_atom_beyond_those_A": 3.27, "Voronoi_volume_A3": 15.8, "Bader_charge_e": 0.06, "moment_muB": 0.0}, "top_over_the_lowest_form_eV": {"r²SCAN": 1.51}}], "lowest_route_along_[-101]": {"highest_hop": 3, "migration_barrier_eV": {"r²SCAN": 1.51, "PBEsol": 1.49, "RPBE": 1.27}}, "lowest_route_along_[1-21]": {"highest_hop": 3, "migration_barrier_eV": {"r²SCAN": 1.51, "PBEsol": 1.49, "RPBE": 1.27}}}, {"defect": "W as an interstitial, or on a site beside an interstitial Cu atom", "not_calculated": "The learned potential put this defect's forms, and any routes that it found, over 1 eV above another's."}], "result": {"in the perfect crystal": {"carried_in_r²SCAN_by": "W in place of Cu, with one Cu vacancy", "activation_energy_eV": {"r²SCAN": 2.27, "PBEsol": 2.36, "RPBE": 2.11}}, "along [-101]": {"carried_in_r²SCAN_by": "W in place of Cu, with one Cu vacancy", "activation_energy_eV": {"r²SCAN": 2.01, "PBEsol": 2.09, "RPBE": 1.83}}, "along [1-21]": {"carried_in_r²SCAN_by": "W in place of Cu, with one Cu vacancy", "activation_energy_eV": {"r²SCAN": 2.01, "PBEsol": 2.09, "RPBE": 1.83}}, "segregation_energy_eV_negative_if_bound": {"r²SCAN": -1.2, "PBEsol": -1.11, "RPBE": -1.15}, "easiest_top_over_the_lowest_state_in_the_perfect_crystal_eV": {"r²SCAN": 0.81, "PBEsol": 0.97, "RPBE": 0.68}, "easiest_direction_less_the_perfect_crystal_eV": {"r²SCAN": -0.26, "PBEsol": -0.27, "RPBE": -0.28}, "agreement": "The methods agree on the sign. In r²SCAN, PBEsol and RPBE the activation energy is lower along the interface. They span 0.02 eV, or 7% of the largest.", "with_the_segregation_energy_counted": {"about": "That difference plus the segregation energy is the change in the activation energy of the flux of W, while it's dilute and in equilibrium with the perfect crystal. A strongly bound one soon fills its sites, and then gains less.", "easiest_direction_less_the_perfect_crystal_eV": {"r²SCAN": -1.46, "PBEsol": -1.38, "RPBE": -1.43}, "agreement": "The methods agree on the sign. In r²SCAN, PBEsol and RPBE that flux has a lower activation energy along the interface. They span 0.08 eV, or 5% of the largest."}, "log10_rates": {"about": "The common logarithm of (kT/h) exp(−E/kT), per second, with that activation energy as E. The prefactor is assumed, and entropies and correlation are left out, so it may be off by a few powers of ten.", "at_100_C": {"easiest direction": {"r²SCAN": -14.3, "PBEsol": -15.3, "RPBE": -11.8, "spread": 3.5}, "perfect crystal": {"r²SCAN": -17.8, "PBEsol": -19.0, "RPBE": -15.6, "spread": 3.4}}, "at_400_C": {"easiest direction": {"r²SCAN": -1.9, "PBEsol": -2.5, "RPBE": -0.6, "spread": 1.9}, "perfect crystal": {"r²SCAN": -3.8, "PBEsol": -4.5, "RPBE": -2.7, "spread": 1.8}}}}, "structures": {"of": "W in place of Cu, with one Cu vacancy, at the interface, relaxed in r²SCAN", "cell_A": [[7.5846, 4.379, 0.0], [-2.5282, 8.7579, 0.0], [0.9129, 1.7468, 23.9855]], "interface_at_z_A": 11.99, "symbols": "Ta Ta Ta Ta Ta Ta Ta Ta Ta Ta Cu Cu Cu Cu Cu Cu Cu Cu Cu Cu Cu Cu Cu Cu Ta Ta Ta Ta Ta Ta Ta Ta Ta Ta Ta Ta Ta Ta Ta Ta Ta Ta Ta Ta Ta Ta Ta Ta Ta Ta Ta Ta Ta Ta Cu Cu Cu Cu Cu Cu Cu Cu Cu Cu Cu Cu Cu Cu Cu Cu Cu Cu Cu Cu Cu Cu Cu Cu Cu Cu Cu Cu Cu Cu Cu Cu Cu Cu Cu Cu Cu Cu Cu Cu Cu Cu Cu Cu Cu Cu Cu Cu Cu Cu Cu Cu Cu Cu Cu Cu Cu Cu Cu Cu Cu Cu Cu Cu Cu Cu Cu Cu Cu Cu Cu Cu Cu Cu Cu Cu Cu Cu Cu Cu Cu Cu W", "lowest_form_A": [[3.62, 4.77, 20.0], [0.04, 10.9, 20.0], [2.33, 9.19, 20.1], [1.36, 6.51, 20.11], [0.34, 3.87, 20.05], [6.9, 5.65, 20.02], [3.34, 11.82, 20.03], [-0.98, 8.27, 20.04], [5.62, 10.02, 20.08], [4.63, 7.39, 20.05], [4.9, 8.84, 22.41], [6.29, 11.15, 22.4], [5.03, 13.2, 22.3], [6.22, 6.82, 22.32], [1.11, 6.77, 22.62], [0.08, 9.01, 22.3], [1.11, 2.26, 22.24], [7.39, 9.02, 22.46], [2.48, 8.84, 22.6], [1.38, 11.19, 22.22], [2.27, 4.45, 22.22], [3.82, 10.99, 22.42], [5.09, 4.63, 22.24], [3.55, 6.62, 22.31], [6.22, 7.88, 13.15], [5.23, 5.21, 13.06], [4.99, 12.2, 13.08], [3.93, 9.61, 13.22], [2.95, 6.94, 13.18], [1.89, 4.34, 13.16], [0.96, 1.69, 13.07], [1.62, 11.37, 12.87], [0.7, 8.71, 13.14], [-0.35, 6.09, 13.19], [0.3, 3.9, 15.45], [6.88, 5.66, 15.37], [-0.96, 8.3, 15.42], [5.61, 10.04, 15.5], [4.59, 7.39, 15.47], [3.59, 4.76, 15.39], [0.07, 10.9, 15.34], [3.32, 11.81, 15.37], [2.33, 9.16, 15.45], [1.31, 6.53, 15.46], [1.96, 4.34, 17.73], [0.95, 1.71, 17.7], [0.69, 8.72, 17.76], [-0.31, 6.09, 17.8], [6.25, 7.84, 17.76], [5.24, 5.21, 17.7], [1.7, 11.34, 17.7], [4.99, 12.22, 17.74], [3.97, 9.61, 17.78], [2.96, 6.97, 17.78], [5.33, 6.42, 0.51], [-1.0, 4.24, 0.6], [5.38, 10.84, 0.46], [6.61, 4.24, 0.4], [1.54, 4.22, 0.51], [0.27, 6.46, 0.61], [-0.95, 8.68, 0.38], [0.27, 2.05, 0.42], [2.83, 6.39, 0.56], [1.56, 8.65, 0.51], [2.83, 2.09, 0.34], [4.1, 8.6, 0.52], [2.83, 10.82, 0.42], [4.09, 4.25, 0.41], [6.64, 5.71, 2.52], [0.31, 3.51, 2.57], [-0.98, 5.71, 2.61], [5.38, 12.29, 2.5], [2.85, 3.52, 2.51], [1.56, 5.7, 2.6], [0.3, 7.92, 2.58], [1.6, 1.35, 2.48], [4.1, 5.69, 2.57], [2.82, 7.89, 2.58], [1.58, 10.11, 2.53], [5.34, 7.88, 2.6], [4.1, 10.09, 2.53], [5.38, 3.52, 2.5], [1.57, 7.17, 4.65], [2.84, 9.35, 4.62], [4.13, 2.8, 4.59], [2.85, 4.98, 4.63], [5.36, 9.34, 4.66], [4.13, 11.54, 4.58], [5.39, 4.98, 4.58], [4.09, 7.16, 4.64], [-0.95, 7.17, 4.64], [0.34, 0.61, 4.57], [6.64, 7.17, 4.61], [0.33, 9.37, 4.62], [1.61, 2.8, 4.6], [0.31, 4.97, 4.66], [2.84, 6.45, 6.72], [4.11, 8.61, 6.73], [2.87, 10.8, 6.66], [4.13, 4.26, 6.65], [6.65, 8.62, 6.72], [5.38, 10.79, 6.72], [6.68, 4.23, 6.62], [5.39, 6.44, 6.65], [0.33, 6.44, 6.73], [-0.93, 8.62, 6.69], [0.35, 2.07, 6.63], [1.6, 8.63, 6.73], [2.88, 2.07, 6.69], [1.61, 4.25, 6.69], [4.14, 5.74, 8.71], [5.42, 7.91, 8.79], [4.09, 10.06, 8.8], [2.86, 12.25, 8.64], [0.39, 3.52, 8.74], [-0.89, 5.7, 8.82], [5.36, 12.22, 8.77], [6.69, 5.7, 8.62], [1.63, 5.69, 8.82], [0.35, 7.91, 8.8], [1.59, 1.35, 8.71], [2.87, 7.87, 8.86], [1.61, 10.11, 8.8], [2.92, 3.54, 8.76], [5.45, 4.92, 10.57], [6.78, 7.05, 10.76], [1.77, 2.86, 10.82], [0.4, 4.87, 10.88], [-0.92, 7.3, 10.88], [5.34, 13.67, 10.76], [3.06, 4.99, 10.91], [1.51, 7.04, 10.96], [0.25, 9.5, 10.77], [4.29, 7.16, 10.94], [2.65, 9.21, 10.97], [3.7, 11.46, 10.89], [5.38, 9.49, 11.04]], "top_of_the_easiest_route_A": [[3.62, 4.77, 20.0], [0.04, 10.9, 20.0], [2.33, 9.19, 20.1], [1.36, 6.51, 20.11], [0.34, 3.87, 20.05], [6.9, 5.65, 20.02], [3.34, 11.82, 20.03], [-0.98, 8.27, 20.04], [5.62, 10.02, 20.08], [4.63, 7.39, 20.05], [4.9, 8.84, 22.41], [6.29, 11.15, 22.4], [5.03, 13.2, 22.3], [6.22, 6.82, 22.32], [1.11, 6.77, 22.62], [0.08, 9.01, 22.3], [1.11, 2.26, 22.24], [7.39, 9.02, 22.46], [2.48, 8.84, 22.6], [1.38, 11.19, 22.22], [2.27, 4.45, 22.22], [3.82, 10.99, 22.42], [5.09, 4.63, 22.24], [3.55, 6.62, 22.31], [6.23, 8.05, 13.16], [5.16, 5.51, 13.14], [4.86, 12.46, 13.11], [3.94, 9.81, 13.11], [2.89, 7.23, 13.18], [1.85, 4.58, 13.19], [0.84, 1.94, 13.14], [1.63, 11.65, 13.06], [0.64, 9.0, 13.05], [-0.38, 6.29, 13.1], [0.27, 4.06, 15.46], [6.85, 5.8, 15.43], [-0.99, 8.43, 15.39], [5.57, 10.18, 15.42], [4.55, 7.55, 15.45], [3.54, 4.93, 15.43], [0.01, 11.06, 15.42], [3.31, 11.94, 15.43], [2.28, 9.32, 15.44], [1.27, 6.69, 15.44], [1.94, 4.41, 17.74], [0.94, 1.77, 17.73], [0.68, 8.77, 17.75], [-0.34, 6.15, 17.78], [6.23, 7.9, 17.77], [5.22, 5.28, 17.73], [1.69, 11.4, 17.72], [4.98, 12.28, 17.73], [3.96, 9.66, 17.77], [2.94, 7.04, 17.78], [5.36, 6.34, 0.52], [-0.97, 4.15, 0.6], [5.41, 10.76, 0.45], [6.64, 4.16, 0.4], [1.57, 4.12, 0.49], [0.31, 6.38, 0.61], [-0.91, 8.59, 0.38], [0.3, 1.96, 0.41], [2.86, 6.3, 0.54], [1.6, 8.58, 0.52], [2.86, 2.01, 0.35], [4.14, 8.52, 0.51], [2.86, 10.74, 0.43], [4.12, 4.17, 0.42], [6.69, 5.54, 2.52], [0.36, 3.34, 2.55], [-0.92, 5.55, 2.6], [5.44, 12.14, 2.49], [2.9, 3.37, 2.52], [1.62, 5.52, 2.58], [0.37, 7.77, 2.56], [1.65, 1.2, 2.48], [4.15, 5.54, 2.58], [2.89, 7.74, 2.56], [1.64, 9.97, 2.52], [5.4, 7.72, 2.61], [4.17, 9.94, 2.52], [5.44, 3.38, 2.5], [1.67, 6.93, 4.6], [2.95, 9.14, 4.59], [4.22, 2.59, 4.59], [2.92, 4.75, 4.67], [5.45, 9.12, 4.65], [4.22, 11.34, 4.57], [5.46, 4.76, 4.61], [4.17, 6.93, 4.68], [-0.86, 6.95, 4.6], [0.42, 0.39, 4.56], [6.71, 6.92, 4.63], [0.42, 9.16, 4.57], [1.67, 2.57, 4.6], [0.39, 4.72, 4.62], [2.95, 6.14, 6.79], [4.23, 8.32, 6.75], [3.0, 10.54, 6.63], [4.25, 3.97, 6.72], [6.76, 8.29, 6.69], [5.51, 10.52, 6.67], [6.78, 3.97, 6.64], [5.49, 6.14, 6.72], [0.44, 6.08, 6.61], [-0.8, 8.36, 6.61], [0.44, 1.76, 6.69], [1.73, 8.32, 6.59], [2.98, 1.8, 6.62], [1.7, 3.94, 6.76], [4.31, 5.38, 8.84], [5.55, 7.53, 8.81], [4.24, 9.74, 8.78], [3.05, 11.88, 8.73], [0.52, 3.1, 8.87], [-0.77, 5.27, 8.69], [5.59, 11.96, 8.66], [6.82, 5.32, 8.78], [1.76, 5.29, 8.88], [0.52, 7.45, 8.54], [1.78, 1.02, 8.68], [2.98, 7.58, 8.91], [1.72, 9.72, 8.57], [3.1, 3.18, 8.81], [5.65, 4.3, 10.86], [6.76, 6.59, 10.93], [5.48, 9.01, 10.83], [4.65, 11.24, 10.78], [2.24, 2.36, 10.97], [0.42, 4.38, 10.99], [-0.65, 6.69, 10.59], [5.78, 13.44, 10.84], [3.24, 4.64, 10.96], [1.71, 6.62, 10.98], [4.3, 6.9, 10.94], [0.55, 8.73, 10.49], [2.39, 10.29, 10.98]]}, "notes_on_the_results": {"doubts": ["For W in place of Cu, with one Cu vacancy, at the interface: in this narrow cell it can travel through its periodic image, by a closed row of displaced atoms or by leaving a part of itself behind, which is no lone defect's route. Such forms, and the hops whose proposed paths do so, were set aside. ", "For W in place of Cu, with one Cu vacancy, at the interface: at its highest point in either direction the two sides have sheared by 0.6 Å, which one defect couldn't do to a wide interface, so that barrier may depend on the cell's width."]}, "run_times": ["search for forms and paths on the learned potential PET-MAD, 22 runs (107 to 138 atoms): 2 to 2,587 s each on 8 vCPUs (AMD EPYC 9755, Intel Xeon).", "search for forms and paths on the learned potential PET-MAD, 3 runs (137 to 139 atoms): 2,292 to 13,214 s each on 16 vCPUs (AMD EPYC 9755).", "force constants on the learned potential PET-MAD, from which DFT's optimiser starts, 25 runs (137 to 138 atoms): 52 to 392 s each on 8 vCPUs (AMD EPYC 9755).", "r²SCAN relaxations of forms, paths and saddles in the DFT code, 29 runs (137 to 138 atoms): 18 to 493 s each on one H100.", "r²SCAN single point, with a search for lower electronic states, in the DFT code, 17 runs (107 to 138 atoms): 29 to 57 s each on one H100.", "PBEsol stresses of the perfect crystal, for its lattice, in the DFT code (1 atoms): 4 s on 16 vCPUs (AMD EPYC).", "PBEsol single point, with a search for lower electronic states, in the DFT code, 10 runs (107 to 138 atoms): 20 to 50 s each on one H100.", "RPBE stresses of the perfect crystal, for its lattice, in the DFT code (1 atoms): 5 s on 16 vCPUs (AMD EPYC).", "RPBE single point, with a search for lower electronic states, in the DFT code, 10 runs (107 to 138 atoms): 22 to 36 s each on one H100.", "r²SCAN single point, with a search for lower electronic states, in the DFT code (138 atoms): 64 s on one H200.", "PBEsol single point, with a search for lower electronic states, in the DFT code (138 atoms): 25 s on one H200.", "RPBE single point, with a search for lower electronic states, in the DFT code (138 atoms): 27 s on one H200.", "r²SCAN relaxations of forms, paths and saddles in the DFT code, 6 runs (107 to 108 atoms): 463 to 1,531 s each on 8 vCPUs (AMD EPYC 9755).", "r²SCAN single point, with a search for lower electronic states, in the DFT code (108 atoms): 371 s on 16 vCPUs (AMD EPYC).", "PBEsol single point, with a search for lower electronic states, in the DFT code (108 atoms): 311 s on 8 vCPUs (AMD EPYC).", "RPBE single point, with a search for lower electronic states, in the DFT code (108 atoms): 339 s on 8 vCPUs (AMD EPYC)."]}